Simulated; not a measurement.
{"formula": "Ir3S8", "space_group": "R-3", "property": "surface energy and work function", "of": {"face": "(0 1 -1 2)", "terminations": ["half a plane of IrS2, with S at 1.04 Å beneath it as cut", "half a plane of IrS2, with S at 1.04 Å beneath it as cut"]}, "method": {"name": "r²SCAN on a slab", "program": "dft", "known_error": "In our r²SCAN tests on four faces of Fe and Ni, work functions were 0.25 to 1.0 eV too low, and Fe's mean surface energy matched measurement; other magnets' are untested."}, "notes": ["Those differ slightly, which adds to the error of any difference between the runs, and can by itself fail a check.", "The slab was started in the crystal's magnetic order, and no other was tried at the face.", "The surface stress is rough: in our test on one face of a metal, it went from 0.8 to 1.9 N/m with the mesh and the thickness.", "The cut leaves half of one plane on each side, and a face that ends in a whole plane can have very different values.", "The slab's two sides end in the same planes, but their atoms may lie differently, so its energy and stress are their means, and any pair of numbers has one for each.", "The slab is bare and stoichiometric. A learned potential (PET-OMat) chose its cut and starting positions, from which r²SCAN relaxed it, with its middle held. A reconstruction may have been missed, and no other thickness was tried.", "The values leave out spin–orbit coupling.", "The remaining notes are on the crystal's structure and ground state.", "The ground state's two gaps alone don't show whether spin–orbit coupling has inverted the bands.", "r²SCAN can choose the wrong magnetic order, or give one to a crystal that really has none."], "caution": "The crystal's structure or ground state is in some doubt; see the notes after the results.", "structure": {"cell": {"a": 7.993, "c": 9.965}, "sites": [["Ir", "9d", 0.5, 0, 0.5], ["S", "6c", 0, 0, 0.129], ["S", "18f", 0.0207, 0.2641, 0.3678]], "relaxed_in": "r²SCAN", "starting_structure": "a calculated one from the Materials Project", "slab": {"atoms": 66, "thickness_A": 12.1, "surface_cell": {"a": 7.99, "b": 11.37, "gamma": 90.0}}}, "values": {"mean_surface_energy_J_per_m2": 0.99, "work_function_eV": [5.17, 5.3], "mean_tensile_surface_stress_averaged_over_directions_N_per_m": 0.7, "outer_atoms_move_out_from_slab_middle_A": [{"S": 0.02, "Ir": -0.59}, {"S": -0.02, "Ir": -0.61}]}, "ground_state": {"method": "r²SCAN", "program": "dft", "energy_above_hull_meV_per_atom": 0, "magnetic_order": "antiferromagnetic"}, "notes_on_the_results": {"notes": ["Relaxing forms new Ir–S bonds of 2.49 Å in place of severed ones.", "The cut breaks 11.0 Ir–S (2.34 to 2.39 Å) bonds per nm², besides 2.2 S–S (2.57 Å) contacts, for the two new faces together.", "The remaining notes are on the crystal's structure and ground state.", "Learned potentials relaxed some other structures of this formula and put them higher, and DFT didn't calculate them, so one may still be lower.", "In r²SCAN, a gap as narrow as this crystal's is often half the real one, or less."]}, "run_times": {"this_property": ["The learned potential PET-OMat, first guess at the structure, which DFT may not use (22 atoms): 9 s on 4 vCPUs (AMD EPYC).", "The learned potential PET-OMat, screening and relaxations of candidate slabs, 4 runs: from 49 s (at most 96 atoms, 1 face) to 5.7 min (at most 96 atoms, 7 faces) on 16 vCPUs, summing to 10 min.", "r²SCAN relaxation in a fixed cell, 3 runs (spin-polarised, cell with vacuum): from 6.9 min (66 atoms, 20 k-points, 6 steps) to 11 min (66 atoms, 20 k-points, 7 steps) on 16 vCPUs (AMD EPYC), summing to 26 min.", "r²SCAN single point, 5 runs (spin-polarised): from 1.9 min (22 atoms, 595 k-points) to 7.7 min (66 atoms, 35 k-points, cell with vacuum) on 16 vCPUs (AMD EPYC), summing to 20 min.", "r²SCAN single point (66 atoms, 35 k-points, spin-polarised, cell with vacuum): 31 min on 16 vCPUs (AMD EPYC).", "r²SCAN relaxation in a fixed cell (66 atoms, 20 k-points, spin-polarised, cell with vacuum, 8 steps): 2.0 h on 16 vCPUs (AMD EPYC).", "Together these used 55 vCPU-hours.", "These runs were for 3 cuts of its faces together."]}}